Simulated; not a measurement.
{"formula": "Mg3Ag2Zn9", "space_group": "Immm", "property": "relaxed structure and formation energy", "method": {"name": "r²SCAN", "program": "dft", "known_error": "On alloys and other crystals with few anions or none in our tests, it missed measured formation enthalpies by 0.05 eV per atom and volumes by 1.5% on average. Its competing phases and elements may have used any of our builds. Put on one zero, their energies agreed within 0.13 meV per atom in nine of ten, but about one magnetic run in fifty ended in another state."}, "notes": ["A learned potential took the relaxation's first steps, and DFT finished it. No distortion of lower symmetry was looked for, except any that an order of spins or orbitals brings, so the crystal may be unstable against one.", "The hull is built from a list of measured and predicted phases of these elements, in the same method. Most of those were relaxed by a learned potential and then loosely by DFT, which in a few left the potential's cell as it was.", "In our tests the cohesive energies of 22 transition metals missed by 0.4 eV per atom on average, and a compound carries its elements' errors in proportion.", "The states at the Fermi level are averaged over about 0.1 eV.", "A label such as Mg1 counts that element's sites, in the structure's order.", "The formation energy is relative to hcp Mg, fcc Ag and hcp Zn.", "Our list of phases has no other structure of this formula, so none was compared."], "values": {"formation_energy_eV_per_atom": -0.034, "energy_above_hull_meV_per_atom": 92, "cohesive_energy_eV_per_atom": 1.76, "band_gap_eV": 0.0, "states_at_fermi_level_per_eV_per_atom": 0.29, "unenhanced_sommerfeld_coefficient_mJ_per_K2_per_mol_of_atoms": 0.69, "density_g_per_cm3": 6.2, "volume_Å3_per_atom": 16.79, "magnetic_order": "none", "dimensions_of_bonding": 3, "is_polar": false, "nearest_neighbours_Å": {"Zn–Zn": 2.5, "Ag–Zn": 2.68, "Mg–Zn": 2.82}, "neighbours": {"Mg1": "12 Zn (4 at 2.82 and 8 at 3.37 Å) and 4 Ag at 3.42 Å", "Mg2": "14 Zn at 2.92 to 3.32 Å and 2 Ag at 3.02 Å", "Ag": "8 Zn (2 at 2.68, 4 at 2.70 and 2 at 2.72 Å), 4 Mg (2 at 3.02 and 2 at 3.42 Å) and 1 Ag at 3.31 Å", "Zn1": "4 Zn at 2.55 Å, 4 Ag at 2.72 Å and 4 Mg at 3.32 Å", "Zn2": "4 Zn (2 at 2.51 and 2 at 2.55 Å), 2 Ag at 2.70 Å and 4 Mg (1 at 2.82, 2 at 3.07 and 1 at 3.21 Å) [1 more Zn at 3.19 Å]", "Zn3": "4 Zn (1 at 2.50, 2 at 2.51 and 1 at 2.55 Å), 1 Ag at 2.68 Å and 5 Mg (2 at 2.92, 1 at 3.08 and 2 at 3.37 Å) [2 more Zn at 3.33 Å]"}, "shortest_distances_of_other_pairs_Å": {"Mg–Mg": 3.8}, "lowest_mixture_of_other_formulas": [{"formula": "MgAgZn4", "space_group": "F-43m", "share_of_atoms": 0.571, "formation_energy_eV_per_atom": -0.109, "structure_is_from": "Alexandria"}, {"formula": "Mg3AgZn8", "space_group": "P3m1", "share_of_atoms": 0.286, "formation_energy_eV_per_atom": -0.137, "structure_is_from": "Alexandria"}, {"formula": "Mg2AgZn3", "space_group": "R-3m", "share_of_atoms": 0.143, "formation_energy_eV_per_atom": -0.176, "structure_is_from": "Alexandria"}], "energy_above_that_mixture_meV_per_atom": 92}, "structure": {"cell": {"a": 4.308, "b": 8.635, "c": 12.636}, "sites": [["Mg", "2a", 0, 0, 0], ["Mg", "4i", 0, 0, 0.3005], ["Ag", "4h", 0, 0.1919, 0.5], ["Zn", "2d", 0.5, 0, 0.5], ["Zn", "8l", 0, 0.27, 0.1263], ["Zn", "8l", 0, 0.3554, 0.3198]], "relaxed_in": "r²SCAN", "before_relaxation": {"source": "a calculated one from the Alexandria database", "space_group": "Immm", "cell": {"a": 4.378, "b": 8.687, "c": 12.886}, "sites": [["Mg", "2a", 0, 0, 0], ["Mg", "4i", 0, 0, 0.3015], ["Ag", "4h", 0, 0.1934, 0.5], ["Zn", "2d", 0.5, 0, 0.5], ["Zn", "8l", 0, 0.269, 0.1266], ["Zn", "8l", 0, 0.3562, 0.3192]]}}, "notes_on_the_results": {"notes": ["No lower state came from starting with parallel spins."]}, "run_times": {"relaxation_and_ground_state": ["The learned potential PET-MAD, first guess at the structure, which DFT may not use (14 atoms): 12 s on 4 vCPUs (AMD EPYC).", "r²SCAN single point, 4 runs (14 atoms): from 13 s (135 k-points, light settings) to 22 s (135 k-points, spin-polarised, light settings) on 4 vCPUs, summing to 68 s.", "r²SCAN single point (14 atoms, 400 k-points): 8 s on 16 vCPUs (AMD EPYC).", "r²SCAN relaxation, 2 runs (14 atoms): 30 s (189 k-points, 6 steps) and 74 s (400 k-points, 8 steps) on 16 vCPUs (Intel Xeon).", "r²SCAN single point with band energies (14 atoms, 288 k-points, bands at 166 k-points): 15 s on 16 vCPUs (AMD EPYC).", "Together these used 39 vCPU-minutes."]}}